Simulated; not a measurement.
{"material": "amorphous SiO₂/largely crystalline HfO₂ with an oxide layer of 75% Ca and 25% Li", "family": "dipole layers between amorphous silica and largely crystalline hafnia", "design": {"dopant": "Ca", "codopant": "Li", "share": 25}, "added_cations_1e14_per_cm2": {"Ca": 5.44, "Li": 1.81}, "method": "Learned potentials made this structure. NEP89 quenched the two films, and PET-MAD relaxed them, and then, with every mass set to 25 u, melted the middle of the stack at 5000 K, held it at 3200 K for 4.5 ps, cooled it to 1400 K in 9 ps and then to 100 K, and relaxed it. r²SCAN at 500 eV (PAW, Γ point, dipole correction) then relaxed it for up to 12 steps, towards 0.12 eV/Å. Atoms tagged 0 stayed where the potentials put them, and those tagged 2 moved as one body. The undoped stacks' and crystalline oxides' values were calculated beforehand in the DFT code, with the same PAW files. A threshold shift is the vacuum step of a blank, which is the same stack with a layer of HfO₂, less this stack's.", "check_against_measurements": "This method missed its check: for six elements, differences between mean shifts were 0.32 V off, where 0.25 was allowed and predicting no change gives 0.44. That supports a large change's direction, and not its size. The other quantities are unchecked. No measured shift was compared for Ca. No measured shift was compared for Li.", "limits": "There is no silicon channel, gate metal or fixed charge, and the layer was put at the interface by hand. The potentials have no explicit long-range electrostatics. PET-MAD's energies favour large dipoles more than r²SCAN's do, so it probably exaggerates differences between layers. The slab's free faces can set its gap. The melt's height is fixed by an assumed volume for each oxide, which the added thickness mostly repeats.", "note": "This is one small glass. Its step scatters from glass to glass by 0.6 to 1.2 V, depending on the layer, so only the mean of many is a prediction. A state's shares are as the DFT code divides it among the atoms, and another division would give other shares.", "zero_of_the_shifts": "The blank only adds HfO₂ to HfO₂, which should shift nothing, yet its vacuum step lies 0.26 ± 0.05 V from that of the stack with no layer, for an unknown cause. So the zero of these shifts is unsure by about that much, and those from the blank were mostly more negative than the measured ones.", "threshold_shift_of_all_cells_V": {"mean": -0.834, "standard_error": 0.082, "cells": 124, "mean_from_the_stack_with_no_layer": -0.563}, "r2SCAN": {"vacuum_step_hafnia_less_silica_eV": -1.137, "slab_gap_eV": 4.173, "highest_filled_state_shares": {"Si": 0.03, "O": 0.95, "Hf": 0.01, "Ca": 0.01, "Li": 0.0}, "lowest_empty_state_shares": {"Si": 0.0, "O": 0.41, "Hf": 0.57, "Ca": 0.02, "Li": 0.0}, "threshold_shift_V": -1.168, "largest_force_left_eV_per_angstrom": 0.077, "dopants": {"Ca": {"effective_coordination_number": 4.57, "oxygen_bond_angstrom": 2.34, "share_of_its_oxygens_on_Si": 0.75, "share_of_its_oxygens_on_Hf": 0.3}, "Li": {"effective_coordination_number": 2.63, "oxygen_bond_angstrom": 1.984, "share_of_its_oxygens_on_Si": 1.0, "share_of_its_oxygens_on_Hf": 0.17}}, "Si_O_Si_bridges": 40, "oxygens_on_one_Si": 16, "O_O_bonds": 0}, "structure_from_the_learned_potentials": {"cell_angstrom": [10.5, 10.5, 29.0], "elements": "Si O Si Si Si O O Si O O Si O O O O O Si O Si O O O O Si O Si Si O O O O Si O O O Si Si Si O O O Si Si Si Si O Si O O O O O O Si O O Si O O O O O O O O O Si O O Si O O Hf Hf O O O O Hf O Hf O O O O O O O Hf O O O O Hf Hf O O O Hf Hf O O Hf Hf O O O Hf O O O O O O O Hf Hf O Hf O O O O O O O O Hf O Hf O Hf Hf O O Hf O Hf O Hf O Hf Hf O Ca O O Ca Ca O Ca Li Ca O Li O O O Ca", "tags": "000101000001100001110101011000110100001110110110101011000011010011101011212221211122111211212222122122212211221122212211112211121211211221221111111111111111111", "positions_angstrom": [[4.517, 4.554, 6.482], [3.075, 4.313, 7.175], [4.161, 9.939, 6.499], [5.349, 4.415, 15.094], [8.043, 7.101, 6.565], [4.125, 0.342, 10.51], [4.951, 3.144, 5.825], [3.866, 0.668, 8.98], [1.1, 3.578, 8.842], [8.564, 9.489, 8.93], [5.426, 1.963, 6.842], [10.012, 0.547, 10.634], [7.038, 0.005, 13.806], [9.339, 2.092, 8.57], [1.422, 2.11, 6.735], [8.844, 5.83, 5.968], [1.598, 0.598, 7.315], [5.476, 5.098, 18.04], [4.874, 2.266, 13.169], [7.556, 10.141, 11.198], [9.036, 8.365, 6.626], [1.964, 8.899, 11.372], [6.899, 2.22, 7.408], [7.824, 6.04, 15.964], [2.257, 0.732, 8.794], [4.143, 6.543, 13.162], [8.972, 9.806, 10.457], [7.51, 6.721, 8.062], [4.508, 1.939, 8.196], [8.569, 0.456, 6.673], [0.125, 9.329, 13.321], [0.564, 8.416, 11.96], [5.689, 4.797, 7.589], [3.678, 6.037, 11.699], [2.621, 10.382, 6.28], [6.006, 6.187, 8.361], [9.541, 4.578, 6.684], [8.461, 1.982, 7.189], [4.812, 7.995, 12.958], [5.637, 6.114, 9.888], [9.741, 8.501, 11.015], [9.264, 9.726, 7.463], [1.228, 6.339, 13.888], [9.943, 4.291, 14.919], [1.624, 3.633, 7.289], [0.901, 1.857, 12.486], [10.042, 1.832, 11.657], [5.227, 0.574, 6.027], [5.821, 3.074, 14.263], [0.638, 4.596, 6.424], [9.864, 3.251, 10.791], [5.017, 7.252, 7.64], [8.38, 5.691, 17.494], [0.911, 9.024, 14.762], [9.304, 4.631, 8.317], [4.519, 5.859, 5.491], [5.155, 7.275, 6.014], [0.322, 10.137, 7.508], [6.725, 4.758, 15.946], [2.322, 9.746, 14.623], [6.736, 7.377, 5.63], [7.274, 7.544, 15.897], [4.384, 8.617, 5.592], [4.37, 9.854, 8.138], [0.684, 6.878, 12.459], [6.009, 1.727, 12.091], [7.253, 0.722, 12.39], [8.979, 3.137, 6.167], [0.723, 7.416, 15.018], [10.008, 3.449, 9.202], [3.772, 3.095, 12.359], [0.114, 4.49, 16.355], [3.731, 2.91, 21.989], [1.979, 6.479, 19.379], [8.974, 1.499, 21.504], [3.733, 1.538, 23.463], [1.984, 4.028, 21.687], [3.79, 0.093, 19.681], [0.232, 2.913, 21.984], [7.355, 0.138, 19.139], [5.548, 1.198, 19.287], [5.682, 2.546, 17.778], [5.48, 1.499, 21.503], [3.729, 6.797, 23.434], [2.814, 6.395, 14.096], [0.273, 7.927, 19.796], [7.193, 7.908, 19.756], [1.986, 9.284, 21.675], [5.491, 6.545, 19.421], [9.489, 2.795, 14.758], [7.232, 4.358, 23.508], [0.061, 5.427, 19.371], [3.728, 4.355, 23.509], [0.235, 8.168, 21.955], [5.48, 5.506, 23.073], [8.98, 4.025, 21.692], [0.061, 0.194, 19.103], [3.737, 9.594, 23.493], [8.984, 0.243, 23.081], [0.41, 9.098, 17.947], [5.479, 4.026, 21.697], [0.234, 4.358, 23.502], [7.234, 8.164, 21.959], [3.79, 3.989, 18.108], [0.231, 6.798, 23.427], [5.477, 6.753, 21.481], [3.743, 2.618, 19.722], [8.91, 6.724, 19.337], [5.489, 9.282, 21.678], [1.984, 6.757, 21.477], [0.106, 9.76, 15.983], [7.323, 5.35, 19.732], [7.229, 1.54, 23.465], [0.236, 9.595, 23.493], [0.234, 1.539, 23.454], [8.926, 1.409, 19.416], [3.736, 8.165, 21.957], [7.229, 6.798, 23.436], [7.191, 4.018, 18.23], [3.716, 7.899, 19.872], [0.696, 4.786, 13.91], [2.102, 5.055, 17.935], [8.976, 6.754, 21.478], [7.238, 9.594, 23.498], [7.18, 2.629, 19.87], [3.732, 5.406, 19.706], [2.185, 10.4, 17.718], [1.983, 5.506, 23.066], [8.856, 5.543, 14.807], [7.229, 2.911, 21.99], [0.334, 2.586, 19.858], [7.147, 9.026, 17.568], [8.981, 5.505, 23.068], [2.059, 7.874, 17.868], [9.048, 8.276, 17.928], [5.487, 0.243, 23.082], [1.987, 1.501, 21.502], [0.414, 3.874, 18.126], [8.984, 9.283, 21.676], [1.987, 0.244, 23.079], [5.198, 5.576, 13.985], [2.045, 1.258, 19.34], [3.751, 9.125, 18.261], [5.346, 7.88, 17.862], [2.467, 1.151, 15.772], [4.155, 1.162, 14.12], [7.736, 10.451, 16.423], [9.112, 0.62, 14.758], [4.481, 4.369, 10.634], [2.023, 2.518, 17.736], [2.672, 0.298, 12.36], [6.31, 8.621, 13.955], [6.0, 1.136, 15.739], [5.219, 10.403, 17.545], [1.854, 3.48, 12.79], [8.972, 2.86, 18.002], [8.66, 1.584, 12.515], [4.097, 3.988, 16.013], [4.171, 8.151, 10.73]]}, "structure_after_r2SCAN": {"cell_angstrom": [10.5, 10.5, 29.0], "elements": "Si O Si Si Si O O Si O O Si O O O O O Si O Si O O O O Si O Si Si O O O O Si O O O Si Si Si O O O Si Si Si Si O Si O O O O O O Si O O Si O O O O O O O O O Si O O Si O O Hf Hf O O O O Hf O Hf O O O O O O O Hf O O O O Hf Hf O O O Hf Hf O O Hf Hf O O O Hf O O O O O O O Hf Hf O Hf O O O O O O O O Hf O Hf O Hf Hf O O Hf O Hf O Hf O Hf Hf O Ca O O Ca Ca O Ca Li Ca O Li O O O Ca", "tags": "000101000001100001110101011000110100001110110110101011000011010011101011212221211122111211212222122122212211221122212211112211121211211221221111111111111111111", "positions_angstrom": [[4.517, 4.554, 6.482], [3.075, 4.313, 7.175], [4.161, 9.939, 6.499], [5.56, 4.675, 15.146], [8.043, 7.101, 6.565], [4.168, 0.363, 10.505], [4.951, 3.144, 5.825], [3.866, 0.668, 8.98], [1.1, 3.578, 8.842], [8.564, 9.489, 8.93], [5.426, 1.963, 6.842], [9.997, 0.63, 10.63], [7.14, 0.123, 13.879], [9.339, 2.092, 8.57], [1.422, 2.11, 6.735], [8.844, 5.83, 5.968], [1.598, 0.598, 7.315], [5.757, 5.34, 18.132], [4.956, 2.436, 13.314], [7.566, 10.258, 11.223], [9.036, 8.365, 6.626], [1.969, 9.113, 11.432], [6.899, 2.22, 7.408], [8.067, 6.267, 16.011], [2.257, 0.732, 8.794], [4.288, 6.789, 13.245], [8.968, 9.88, 10.461], [7.51, 6.721, 8.062], [4.508, 1.939, 8.196], [8.569, 0.456, 6.673], [0.119, 9.493, 13.407], [0.587, 8.601, 12.036], [5.689, 4.797, 7.589], [3.8, 6.229, 11.812], [2.621, 10.382, 6.28], [6.006, 6.187, 8.361], [9.541, 4.578, 6.684], [8.461, 1.982, 7.189], [4.943, 8.235, 12.985], [5.66, 6.162, 9.892], [9.755, 8.615, 11.093], [9.264, 9.726, 7.463], [1.392, 6.563, 13.971], [10.173, 4.476, 14.97], [1.624, 3.633, 7.289], [0.952, 1.95, 12.442], [10.067, 1.908, 11.655], [5.227, 0.574, 6.027], [5.96, 3.319, 14.292], [0.638, 4.596, 6.424], [9.85, 3.314, 10.79], [5.017, 7.252, 7.64], [8.623, 5.942, 17.543], [1.012, 9.231, 14.793], [9.304, 4.631, 8.317], [4.519, 5.859, 5.491], [5.155, 7.275, 6.014], [0.322, 10.137, 7.508], [6.945, 5.009, 15.978], [2.409, 9.953, 14.545], [6.736, 7.377, 5.63], [7.529, 7.776, 15.927], [4.384, 8.617, 5.592], [4.37, 9.854, 8.138], [0.794, 7.076, 12.558], [6.023, 1.814, 12.205], [7.296, 0.818, 12.449], [8.979, 3.137, 6.167], [0.857, 7.632, 15.105], [10.008, 3.449, 9.202], [3.808, 3.199, 12.495], [0.353, 4.661, 16.403], [4.016, 3.175, 22.058], [2.246, 6.739, 19.444], [9.26, 1.764, 21.573], [4.018, 1.803, 23.533], [2.269, 4.293, 21.756], [4.056, 0.347, 19.766], [0.518, 3.178, 22.054], [7.65, 0.405, 19.198], [5.824, 1.455, 19.365], [5.961, 2.79, 17.844], [5.765, 1.764, 21.572], [4.014, 7.063, 23.504], [2.974, 6.686, 14.2], [0.552, 8.203, 19.859], [7.47, 8.175, 19.824], [2.271, 9.55, 21.744], [5.77, 6.799, 19.493], [9.756, 2.974, 14.752], [7.517, 4.624, 23.577], [0.322, 5.702, 19.422], [4.013, 4.621, 23.579], [0.52, 8.433, 22.025], [5.765, 5.771, 23.142], [9.265, 4.29, 21.762], [0.332, 0.462, 19.157], [4.023, 9.859, 23.563], [9.27, 0.508, 23.15], [0.68, 9.349, 18.025], [5.765, 4.291, 21.767], [0.519, 4.623, 23.571], [7.52, 8.43, 22.029], [4.056, 4.254, 18.179], [0.516, 7.063, 23.496], [5.762, 7.018, 21.55], [4.023, 2.874, 19.784], [9.176, 6.981, 19.399], [5.774, 9.548, 21.748], [2.269, 7.023, 21.546], [0.333, 10.035, 16.053], [7.614, 5.609, 19.803], [7.514, 1.805, 23.534], [0.521, 9.861, 23.563], [0.519, 1.804, 23.524], [9.204, 1.672, 19.495], [4.021, 8.43, 22.026], [7.514, 7.063, 23.505], [7.463, 4.264, 18.308], [3.997, 8.155, 19.945], [0.927, 4.986, 13.974], [2.358, 5.311, 18.01], [9.261, 7.019, 21.547], [7.523, 9.86, 23.568], [7.451, 2.89, 19.945], [4.0, 5.667, 19.765], [2.454, 10.646, 17.792], [2.268, 5.771, 23.135], [9.091, 5.728, 14.864], [7.514, 3.177, 22.06], [0.619, 2.854, 19.929], [7.415, 9.279, 17.634], [9.266, 5.771, 23.137], [2.33, 8.128, 17.938], [9.317, 8.533, 17.989], [5.772, 0.509, 23.152], [2.273, 1.767, 21.571], [0.685, 4.127, 18.194], [9.269, 9.548, 21.745], [2.272, 0.509, 23.149], [5.374, 5.841, 14.047], [2.319, 1.519, 19.412], [4.028, 9.38, 18.347], [5.623, 8.127, 17.932], [2.501, 1.312, 15.824], [4.282, 1.378, 14.333], [7.951, 10.708, 16.474], [9.255, 0.804, 14.763], [4.606, 4.509, 10.834], [2.279, 2.761, 17.8], [2.793, 0.466, 12.397], [6.478, 8.762, 14.048], [6.167, 1.373, 15.855], [5.508, 10.65, 17.664], [1.876, 3.593, 12.832], [9.243, 3.116, 18.083], [8.699, 1.696, 12.547], [4.337, 4.277, 16.104], [4.219, 8.305, 10.776]]}, "run_times": ["melt and quench of 2 cells with the learned potential PET-MAD, 64 runs (159 atoms): 1,928 to 5,851 s each on 4 vCPUs (AMD EPYC, Intel Xeon).", "r²SCAN relaxation, 124 runs (159 atoms): 124 to 1,254 s each on 16 vCPUs (AMD EPYC, Intel Xeon).", "HSE06 single point, 4 runs (159 atoms): 362 to 1,818 s each on 16 vCPUs (AMD EPYC, Intel Xeon)."]}